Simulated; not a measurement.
{"formula": "SrPdCuAl", "space_group": "R3m", "property": "Bader charges", "method": {"name": "r²SCAN, with Bader's analysis of the density", "program": "our DFT code", "known_error": "In our tests on over 100 crystals, our DFT code's and VASP's mean charges of an element differed by 0.01 e in the median, and by about 0.3 e at most, in perchlorates, where our DFT code's match a calculation with all the electrons."}, "notes": ["A Bader charge is not an oxidation state: in a salt it's usually smaller, and in an alloy it also counts how the atoms share the space.", "Our own script averages the atoms' charges, and gives any maximum of the density on a bond between two like atoms of a non-metal or metalloid to those atoms.", "Electrons between the atoms, as in an electride, count as an atom's unless the density has a maximum there."], "structure": {"cell": {"a": 4.34, "c": 16.083}, "sites": [["Sr", "3a", 0, 0, 0], ["Pd", "3a", 0, 0, 0.1923], ["Cu", "3a", 0, 0, 0.8103], ["Al", "3a", 0, 0, 0.5045]], "relaxed_in": "r²SCAN", "starting_structure": "a calculated one from the Alexandria database"}, "values": {"mean_charges_e": {"Sr": 1.38, "Pd": -1.86, "Cu": -0.83, "Al": 1.31}, "mean_basin_volumes_Å3": {"Sr": 21.2, "Pd": 30.4, "Cu": 22.3, "Al": 13.6}}, "ground_state": {"method": "r²SCAN", "program": "our DFT code", "energy_above_hull_meV_per_atom": 9, "magnetic_order": "none"}, "run_times": {"this_property": ["Our DFT code, r²SCAN single point with Bader charges (4 atoms, 2,560 k-points): 32 s on 4 vCPUs (AMD EPYC)."]}}